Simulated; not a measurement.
{"formula": "Fe3CoNi2", "space_group": "Cmmm", "property": "electric field gradients and quadrupole couplings", "method": {"name": "r²SCAN", "program": "our DFT code", "known_error": "In our tests on 74 crystals, none a known magnet or with a U, 83 quadrupole couplings lay typically 10% from the measured ones, but small ones can be far off, and in four salts with nearly degenerate d orbitals Fe's Mössbauer splittings were mostly 1.6 to 3 times too large."}, "notes": ["The gradients are for atoms at rest. Vzz is the tensor's principal value of largest size. A coupling is the size of eQVzz/h, for the isotope's tabulated quadrupole moment Q (Stone, IAEA, INDC(NDS)-0833, 2021). A site's number counts its element's sites in the structure's order.", "The gradients are those of the magnetic state, whose order, uneven filling of the orbitals or slight distortion can give a site a gradient or an asymmetry that the structure's symmetry forbids. Where it makes a site's atoms differ, the largest is given. An NQR line leaves out the hyperfine field of that order, which would split it.", "The remaining notes are on the crystal's structure and ground state.", "r²SCAN puts the magnetic metals Cr, Fe and Co too low in energy beside many of their compounds, so one that has been made can seem unstable, most of all where that element is among its competing phases.", "r²SCAN can give a metal moments that are too large, or that the real one lacks, and can choose the wrong order."], "caution": "Some of these results are doubtful; see the notes after them.", "values": {"sites": {"Fe1": {"Vzz_1e21_V_per_m2": -1.31, "asymmetry": 0.2}, "Fe2": {"Vzz_1e21_V_per_m2": 1.13, "asymmetry": 0.9}, "Co": {"Vzz_1e21_V_per_m2": -0.15, "asymmetry": 0.96, "Vzz_axis": "along c", "isotope": "59Co", "quadrupole_coupling_size_MHz": 1.54, "highest_NQR_line_MHz": 0.298}, "Ni1": {"Vzz_1e21_V_per_m2": -1.16, "asymmetry": 0.06, "isotope": "61Ni", "quadrupole_coupling_size_MHz": 4.56, "highest_NQR_line_MHz": 2.28}, "Ni2": {"Vzz_1e21_V_per_m2": -4.26, "asymmetry": 0.14, "isotope": "61Ni", "quadrupole_coupling_size_MHz": 16.7, "highest_NQR_line_MHz": 8.37}, "Ni3": {"Vzz_1e21_V_per_m2": -5.6, "asymmetry": 0.05, "isotope": "61Ni", "quadrupole_coupling_size_MHz": 21.9, "highest_NQR_line_MHz": 11.0}}}, "structure": {"cell": {"a": 3.74, "b": 11.223, "c": 6.499}, "sites": [["Fe", "4k", 0, 0, 0.2483], ["Fe", "8n", 0, 0.3323, 0.2433], ["Co", "4i", 0, 0.1636, 0], ["Ni", "2b", 0.5, 0, 0], ["Ni", "2c", 0.5, 0, 0.5], ["Ni", "4j", 0, 0.1676, 0.5]], "relaxed_in": "r²SCAN", "starting_structure": "a calculated one from the Alexandria database"}, "ground_state": {"method": "r²SCAN", "program": "our DFT code", "energy_above_hull_meV_per_atom": 78, "magnetic_order": "ferromagnetic"}, "notes_on_the_results": {"notes": ["At Co, a coarser mesh of k-points changes the gradient by 7%.", "By Löwdin's projections, Co's d orbitals hold 7.81 electrons, and dxy + dx²−y² − (dxz + dyz)/2 − dz² is 0.00, with z along the axis of Vzz. These counts move charge from anions to cations, so they compare only between sites with like neighbours, and to about 0.03 electron. A positive imbalance makes Vzz more positive, but uneven p orbitals, which aren't counted, often outweigh it.", "The gradient at Ni1, Ni2 and Ni3 is less sure than the known error says. In our repeats of gradients over 0.3 × 10²¹ V/m² that passed our other checks, our DFT code's and VASP's sizes differed by over a quarter at 17 of 48 sites of Ni and 12 of 44 of Ir, against 4% of all others.", "At Fe1, Fe2, Ni1, Ni2 and Ni3, a coarser mesh of k-points may change the gradient by up to a quarter, or by 0.04 × 10²¹ V/m² where it is small.", "Where the asymmetry is near 1, Vzz's sign and axis say little."]}, "run_times": {"this_property": ["Our DFT code, r²SCAN single point with electric field gradients, 2 runs (12 atoms, spin-polarised): 89 s (750 k-points) and 1.9 min (1,344 k-points) on 16 vCPUs (Intel Xeon).", "Our DFT code, r²SCAN single point (12 atoms, 750 k-points, spin-polarised): 1.7 min on 16 vCPUs (Intel Xeon).", "Together these used 81 vCPU-minutes."]}}